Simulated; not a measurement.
{"formula": "Fe2HfF8", "space_group": "I-42m", "property": "altermagnetism and spin splitting", "method": {"name": "r²SCAN+U (U = 2.5 eV on Fe)", "program": "dft", "known_error": "Its classing of a given order agreed with a second analysis for all 137 antiferromagnets in our tests, and r²SCAN overstated the largest splitting by 40% in the one metal that we set against photoemission (Yang et al., arXiv:2405.12575)."}, "notes": ["These values belong to the calculated collinear order, which may well not be the real one, and another order would have others.", "The splittings leave out spin–orbit coupling, and are between each band and the same band of the other spin at its k-point. A mean splitting is over a mesh of 1,009 k-points that is skewed to keep off the planes where symmetry allows no splitting. Bands are paired in order of energy, which understates a splitting where they cross.", "The remaining notes are on the crystal's structure and ground state.", "In our tests on five chlorides and bromides, the gap in r²SCAN with a U was up to 1.5 eV too narrow. We have tested no fluoride, whose gap may be several eV too narrow.", "r²SCAN+U can choose the wrong magnetic order, or give one to a crystal that really has none."], "values": {"is_altermagnet": true, "largest_spin_moment_within_a_sphere_μB": 3.46, "wave_type": "d", "mean_splitting_in_the_top_1_eV_of_filled_states_eV": 0.001, "mean_splitting_in_the_bottom_1_eV_of_empty_states_eV": 0.036, "largest_splitting_in_those_filled_states_eV": 0.004, "is_clearly_below_other_sorts_of_order": false, "best_other_order_less_best_altermagnet_meV_per_magnetic_atom": -0.1}, "structure": {"cell": {"a": 4.954, "c": 10.591}, "sites": [["Fe", "4e", 0, 0, 0.3236], ["Hf", "2a", 0, 0, 0], ["F", "8i", 0.186, 0.186, 0.1694], ["F", "8i", 0.2294, 0.2294, 0.4363]], "relaxed_in": "r²SCAN+U (U = 2.5 eV on Fe)", "starting_structure": "a calculated one from the Open Quantum Materials Database"}, "ground_state": {"method": "r²SCAN+U", "program": "dft", "energy_above_hull_meV_per_atom": 9, "magnetic_order": "antiferromagnetic"}, "notes_on_the_results": {"notes": ["In the calculated order, spins are opposed in all of the Fe–Fe pairs at 3.74 Å and in all at 3.83 Å. The real crystal's pattern can be another.", "It is an altermagnet, of d-wave type. No translation or inversion takes one spin's atoms to the other's, but a fourfold rotoinversion does. So the two spins' bands are split, with a sign that changes across two surfaces through Γ. Of the orders that were searched, the best that isn't an altermagnet lies within 0.5 meV per Fe of it, which is too close to rank. An order that alternates from cell to cell is no altermagnet. For each of the 3 distinct ways to double the cell, the one that is most like this order was also run, with no atom moved from this order's own relaxed structure. The lowest of those, which alternates across the (001) planes, lies within 0.5 meV per Fe of it, which is too close to rank. The energy that is given for the best other order counts the lowest of the doubled cells too.", "The remaining notes are on the crystal's structure and ground state.", "The crystal's relaxation began in space group I-4 with 11 atoms in the primitive cell, and ended within 0.03 Å of the higher symmetry of space group I-42m."]}, "run_times": {"this_property": ["r²SCAN+U single point with band energies (11 atoms, 288 k-points, bands at 504 k-points, spin-polarised): 47 s on 16 vCPUs (AMD EPYC).", "r²SCAN+U single point, 3 runs (spin-polarised): from 23 s (11 atoms, 128 k-points) to 43 s (22 atoms, 64 k-points) on 4 vCPUs (AMD EPYC), summing to 1.8 min.", "r²SCAN+U single point (22 atoms, 64 k-points, spin-polarised): 34 s on 16 vCPUs (AMD EPYC).", "Together these used 29 vCPU-minutes."]}}